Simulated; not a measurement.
{"formula": "LiICl6", "space_group": "C2/m", "property": "refractive index and optical absorption", "method": {"name": "r²SCAN+rVV10 by independent particles, moved to HSE06's gap, without excitons, local fields, phonons or spin–orbit coupling", "program": "dft", "known_error": "In our tests on 54 crystals with direct gaps over 1.2 eV, it missed the refractive index measured below the gap by 3% on average, while Abbe numbers were about a quarter too high, and absorption near the edge was often only half the measured."}, "notes": ["Local fields would lower the index and the absorption most for light polarised perpendicular to its layers. In our tests on four layered semiconductors, that index less the one within the layers was 0.2 to 0.6 too high, so a large birefringence may be half the real one, and a small one many times too small or of the wrong sign.", "The onsets share the error of HSE06's gap. In our tests on 150 semiconductors to which it gave 1 to 4 eV, HSE06 missed the measured gap by 0.3 eV on average, and was up to about 1 eV too narrow in ionic ones.", "Coordinates of k are in the reciprocal axes of the conventional cell.", "The remaining notes are on the crystal's structure and ground state.", "The gap of a halide in r²SCAN+rVV10 is typically 25 to 35% too narrow, by our tests.", "With spin–orbit coupling a gap in r²SCAN+rVV10 is usually too narrow, so it needn't be nearer the real one than the gap without."], "caution": "Some of these results are doubtful; see the notes after them.", "structure": {"cell": {"a": 6.364, "b": 10.777, "c": 7.2, "beta": 124.8}, "sites": [["Li", "2a", 0, 0, 0], ["I", "2c", 0, 0, 0.5], ["Cl", "4i", 0.472, 0, 0.7346], ["Cl", "8j", 0.0046, 0.1606, 0.7543]], "relaxed_in": "r²SCAN+rVV10", "starting_structure": "a calculated one from the Alexandria database"}, "values": {"refractive_index_at_long_wavelengths": 2.32, "electronic_permittivity": 5.37, "refractive_index_at_589_nm": 2.56, "refractive_index_at_589_nm_by_polarisation": {"along b": 2.53, "nearly perpendicular to the bc plane": 2.56, "at 3° from c": 2.6}, "birefringence_at_long_wavelengths": 0.071, "birefringence_at_589_nm": 0.076, "abbe_number": 5.9, "onset_of_direct_absorption_at_1_per_μm_eV": 3.07, "onset_above_band_gap_eV": 0.33, "onset_of_direct_absorption_at_10_per_μm_eV": 3.13, "direct_absorption_at_589_nm_per_μm": 0, "efficiency_of_an_ideal_solar_cell_0.5_μm_thick_by_direct_absorption_percent": 3.3}, "ground_state": {"method": "r²SCAN+rVV10", "program": "dft", "energy_above_hull_meV_per_atom": 46, "magnetic_order": "none"}, "notes_on_the_results": {"notes": ["Every transition is moved up by 0.50 eV, which makes the least direct gap 3.07 eV, as in HSE06. The band gap in HSE06 is 2.75 eV, and without phonons nothing is absorbed between the two.", "The transition across r²SCAN+rVV10's least direct gap, at the zone-boundary point k = (0, 0, 0.5), is allowed: its Kane energy 2|p|²/m is 1.56 eV, as a mean over polarisations.", "The polarisations' onsets lie close together: their spread, from where one reaches 1 per μm to where all do, is 0.02 eV.", "Up to 10 eV, the mean ε₂, smoothed by 0.1 eV, has peaks of 11 at 3.5 eV and 8.5 at 5.1 eV.", "Sunlight (AM1.5G) offers 3.6 mA/cm² above the band gap of 2.75 eV, of which a film 500 nm thick on a mirror, with no reflection at its front, absorbs 1.5 by direct transitions. With only the radiative loss of a perfect absorber with that gap, a film's efficiency would be 3.3%. With so indirect a gap a real film also absorbs with a phonon's help, as silicon does, and could be far more efficient.", "Spin–orbit coupling, which is left out, narrows the least direct gap by 0.31 eV, and may move the onsets by as much. A solar cell's efficiency could be far from this one.", "The remaining notes are on the crystal's structure and ground state.", "The crystal's relaxation moved far from the starting structure."]}, "run_times": {"this_property": ["HSE06 single point with band energies (8 atoms, 60 k-points, bands at 6 k-points): 13 s on 16 vCPUs (Intel Xeon).", "r²SCAN+rVV10 single point with independent-particle optics (8 atoms, 84 k-points, 69 bands, k·p interpolation between the k-points): 27 s on 4 vCPUs (Intel Xeon).", "r²SCAN+rVV10 single point with independent-particle optics (8 atoms, 84 k-points, 1 k-point for the optics, 17 empty bands): 11 s on 4 vCPUs (AMD EPYC).", "Together these used 6.0 vCPU-minutes."]}}